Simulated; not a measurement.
{"formula": "ScGa", "space_group": "Cmmm", "property": "orbital make-up of the electronic states", "method": {"name": "r²SCAN, with Löwdin's projections of the states", "program": "our DFT code", "known_error": "In our tests on 61 crystals, our DFT code and VASP agreed within 0.05 eV on a centre and 1 point on a share nine times in ten, but another choice of orbitals often changes a share by 10 to 60% of itself, and typically moves a centre by 0.1 eV, or by 0.3 for an early metal's d and 0.7 for a metal's p."}, "notes": ["Our DFT code projects the states on free atoms' orbitals, made orthogonal by Löwdin's method, and our own script averages over energy, so counts and shares are approximate.", "A shell's centre is the mean energy of the middle 80% of its filled states, over all its element's atoms, and its marks are the means around their 10% and 90% points. Its count includes its share of the bonds, so a formally empty shell has one too.", "Energies are from the Fermi level, and states are counted down to −17 eV. A shell may have gaps between its marks, so its centre is a mean and needn't be a level. Weight in a distant band can pull a mark far out, and the centre too.", "Densities of states are of both spins, and are converged to about 5%, except beside narrow peaks and in dips. Those at the Fermi level are averaged over about 0.1 eV, so beside a steep edge they take in its tail.", "The rest of the states lies in shells that aren't named, such as most elements' outer s, or in no orbital, as between the atoms. Most metals' empty p shells aren't projected on, so their neighbours' counts and shares take in part of that weight.", "The d shell of Sc is wide enough to take in part of the neighbours' states, so its weight in the filled states and at the Fermi level can be too high."], "caution": "The crystal's structure or ground state is in some doubt; see the notes after the results.", "values": {"filled_shells": {"Sc 3d": {"electrons_per_atom": 1.9, "centre_eV": -1.77, "lower_mark_eV": -5.5, "upper_mark_eV": -0.3}, "Ga 4s": {"electrons_per_atom": 1.2, "centre_eV": -6.65, "lower_mark_eV": -8.8, "upper_mark_eV": -3.3}, "Ga 4p": {"electrons_per_atom": 2.4, "centre_eV": -2.64, "lower_mark_eV": -6.6, "upper_mark_eV": -0.8}}, "states_at_the_fermi_level_per_eV_per_atom": 0.44, "mean_states_per_eV_per_atom_in_ranges_from_the_fermi_level": {"−1.5 to 0 eV": 0.54, "−0.3 to 0 eV": 0.38, "0 to 0.3 eV": 0.57, "0 to 1.5 eV": 0.72}, "shares_at_the_fermi_level_percent": {"Sc 3d": 71, "Ga 4p": 20, "Ga 4s": 3, "the rest": 5}, "states_at_the_fermi_level_per_eV_per_atom_of_its_element": {"Sc 3d": 0.62, "Ga 4s": 0.029, "Ga 4p": 0.18}}, "structure": {"cell": {"a": 6.327, "b": 7.729, "c": 3.044}, "sites": [["Sc", "4i", 0, 0.2246, 0], ["Ga", "4h", 0.2892, 0, 0.5]], "relaxed_in": "r²SCAN", "starting_structure": "a calculated one from the Alexandria database"}, "ground_state": {"method": "r²SCAN", "program": "our DFT code", "energy_above_hull_meV_per_atom": 36, "magnetic_order": "antiferromagnetic"}, "notes_on_the_results": {"notes": ["Within 1.5 eV of the Fermi level the density of states, per eV and atom and averaged over about 0.1 eV, is highest (0.95) at +0.90 eV. Within 1.5 eV of the Fermi level it is lowest (0.36) at −0.15 eV.", "The remaining notes are on the crystal's structure and ground state.", "The crystal lies 36 meV per atom above another structure of this formula, a measured one (COD 2310243) in space group Cmcm.", "DFT often gives a metal weak moments that the real one lacks, so this one's may not be real."]}, "run_times": {"this_property": ["Our DFT code, r²SCAN single point with density of states (8 atoms, 360 k-points, 2,178-point k-mesh for the density of states, spin-polarised): 28 s on 16 vCPUs (AMD EPYC)."]}}